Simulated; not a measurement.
{"formula": "LiTiSi2O6", "space_group": "C2/c", "property": "electric field gradients and quadrupole couplings", "method": {"name": "r²SCAN+U (U = 1.4 eV on Ti)", "program": "dft", "known_error": "In our tests on 74 crystals, none a known magnet or with a U, 83 quadrupole couplings lay typically 10% from the measured ones, but small ones can be far off, and in four salts with nearly degenerate d orbitals Fe's Mössbauer splittings were mostly 1.6 to 3 times too large."}, "notes": ["The gradients are for atoms at rest. Vzz is the tensor's principal value of largest size. A coupling is the size of eQVzz/h, for the isotope's tabulated quadrupole moment Q (Stone, IAEA, INDC(NDS)-0833, 2021). A site's number counts its element's sites in the structure's order.", "The gradients are those of the magnetic state, whose order, uneven filling of the orbitals or slight distortion can give a site a gradient or an asymmetry that the structure's symmetry forbids. Where it makes a site's atoms differ, the largest is given. An NQR line leaves out the hyperfine field of that order, which would split it.", "The remaining notes are on the crystal's structure and ground state.", "The measured crystal that matches it was made under high pressure, and may be only metastable at normal pressure.", "r²SCAN+U can choose the wrong magnetic order, or give one to a crystal that really has none.", "A U can give moments to a compound with one d electron that really has none, as it does the metal SrVO₃, and VO₂, whose ions really pair."], "caution": "The crystal's structure or ground state is in some doubt; see the notes after the results.", "values": {"sites": {"Li": {"Vzz_1e21_V_per_m2": -0.151, "asymmetry": 0.08, "isotope": "7Li", "quadrupole_coupling_size_MHz": 0.146, "highest_NQR_line_MHz": 0.073}, "Ti": {"Vzz_1e21_V_per_m2": 8.29, "asymmetry": 0.31, "Vzz_axis": "along b", "isotope": "49Ti", "quadrupole_coupling_size_MHz": 49.5, "highest_NQR_line_MHz": 10.5}, "Si": {"Vzz_1e21_V_per_m2": -2.44, "asymmetry": 0.45}, "O1": {"Vzz_1e21_V_per_m2": 4.71, "asymmetry": 0.55, "isotope": "17O", "quadrupole_coupling_size_MHz": 2.92, "highest_NQR_line_MHz": 0.831}, "O2": {"Vzz_1e21_V_per_m2": 5.41, "asymmetry": 0.03, "isotope": "17O", "quadrupole_coupling_size_MHz": 3.35, "highest_NQR_line_MHz": 1.0}, "O3": {"Vzz_1e21_V_per_m2": 8.76, "asymmetry": 0.02, "isotope": "17O", "quadrupole_coupling_size_MHz": 5.43, "highest_NQR_line_MHz": 1.63}}}, "structure": {"cell": {"a": 9.617, "b": 8.88, "c": 5.335, "beta": 109.93}, "sites": [["Li", "4e", 0, 0.2503, 0.25], ["Ti", "4e", 0, 0.5987, 0.25], ["Si", "8f", 0.1992, 0.088, 0.7266], ["O", "8f", 0.1193, 0.4159, 0.1586], ["O", "8f", 0.1255, 0.2513, 0.6559], ["O", "8f", 0.1433, -0.0079, 0.4498]], "relaxed_in": "r²SCAN+U (U = 1.4 eV on Ti)", "starting_structure": "a calculated one from the Materials Project"}, "ground_state": {"method": "r²SCAN+U", "program": "dft", "energy_above_hull_meV_per_atom": 0, "magnetic_order": "ferromagnetic", "kind_of_order_is_decided_in_this_method": false}, "notes_on_the_results": {"notes": ["The remaining notes are on the crystal's structure and ground state.", "The magnetic order is undecided, since the lowest states are too close to rank with confidence.", "The electrons with a U may settle in several states, and this is the lowest that a search found in this cell."]}, "run_times": {"this_property": ["r²SCAN+U single point with electric field gradients (20 atoms, 240 k-points, spin-polarised): 30 s on 16 vCPUs (AMD EPYC)."]}}